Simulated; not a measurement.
{"series": "ZrO2 with 1 Zn on cation sites and 1 anion vacancy, in a cell of 32 formula units, as a (001) film", "what_changes": "the strain", "about": "These values are gathered from the members' own records, and the series may have further members that aren't given here. A pair of members is compared in the methods that have both. The methods disagree on it if two put it in opposite orders, each by more than any stated margin, and it's otherwise too close to tell if one is within that margin. Signs are counted likewise. A percentage is null where the mean size is within the margin. Agreement between methods doesn't show that they're right.", "quantities": [{"quantity": "the monoclinic (P2₁/c) phase's energy over that of the polar phase in the film's named orientation, in meV per formula unit", "methods_and_checks": ["DFT, from structures that the learned potential PET-MAD proposed. Each semilocal functional has its own relaxations, and any other method is a single point on those of r²SCAN+rVV10. A film is a bulk cell, strained from its own composition's stress-free polar phase. This phase takes its lowest orientation on that plane in r²SCAN+rVV10, while the polar one that it's set against isn't turned. The other methods mostly keep that orientation, which needn't be their lowest. The nearest checks against measurements follow, for r²SCAN+rVV10. The tetragonal phase's energy over the monoclinic's at 0 K, against the heats of that change in hot HfO2 and ZrO2: 28% too high on 2 values (mark 30%); the change is 98% off. This missed our marks. Whether the dopants with which one lab found a high remanent polarisation (Y, La, Sr, Ba, Nd, Sm and Er) favour polar over monoclinic HfO2, at 6.25%, more than those with a low one (Al, Ga, In, Mg, Co and Ni): 42 of 42 pairs go the right way. This met our marks. The order within either group wasn't tested. Which way HfO2's phases move with more Y, Sr, Ba, Mg or Ce, against experiment: 5 of 6 go the right way. This met our marks. The wrong one is Mg's."], "members": [{"member": "-2%", "r²SCAN+rVV10": -24.7, "r²SCAN": -39.3, "PBEsol": -39.7, "LDA": -26.2, "HSE06": -48.0}, {"member": "0%", "r²SCAN+rVV10": -29.8, "r²SCAN": -42.6, "PBEsol": -45.9, "LDA": -34.3, "HSE06": -52.7}, {"member": "2%", "r²SCAN+rVV10": -64.5, "r²SCAN": -79.5, "PBEsol": -81.2, "LDA": -70.2, "HSE06": -96.7}], "agreement": {"margin": 2.0, "all methods": {"on_each_member's_sign": {"agree": 3, "disagree": 0}, "on_each_pair's_order": {"agree": 3, "disagree": 0}}, "r²SCAN against r²SCAN+rVV10": {"on_each_member's_sign": {"agree": 3, "disagree": 0}, "on_each_pair's_order": {"agree": 3, "disagree": 0}, "mean_difference": -14.1, "mean_absolute_difference_as_percent_of_the_mean_size": 35.6, "mean_absolute_difference_in_changes_between_members_as_percent_of_their_mean_size": 5.5}, "PBEsol against r²SCAN+rVV10": {"on_each_member's_sign": {"agree": 3, "disagree": 0}, "on_each_pair's_order": {"agree": 3, "disagree": 0}, "mean_difference": -15.9, "mean_absolute_difference_as_percent_of_the_mean_size": 40.2, "mean_absolute_difference_in_changes_between_members_as_percent_of_their_mean_size": 4.3}, "LDA against r²SCAN+rVV10": {"on_each_member's_sign": {"agree": 3, "disagree": 0}, "on_each_pair's_order": {"agree": 3, "disagree": 0}, "mean_difference": -3.9, "mean_absolute_difference_as_percent_of_the_mean_size": 9.8, "mean_absolute_difference_in_changes_between_members_as_percent_of_their_mean_size": 10.6}, "HSE06 against r²SCAN+rVV10": {"on_each_member's_sign": {"agree": 3, "disagree": 0}, "on_each_pair's_order": {"agree": 3, "disagree": 0}, "mean_difference": -26.1, "mean_absolute_difference_as_percent_of_the_mean_size": 65.9, "mean_absolute_difference_in_changes_between_members_as_percent_of_their_mean_size": 23.4}}}, {"quantity": "the tetragonal (P4₂/nmc) phase's energy over that of the polar phase in the film's named orientation, in meV per formula unit", "methods_and_checks": ["DFT, from structures that the learned potential PET-MAD proposed. Each semilocal functional has its own relaxations, and any other method is a single point on those of r²SCAN+rVV10. A film is a bulk cell, strained from its own composition's stress-free polar phase. This phase takes its lowest orientation on that plane in r²SCAN+rVV10, while the polar one that it's set against isn't turned. The other methods mostly keep that orientation, which needn't be their lowest. The nearest checks against measurements follow, for r²SCAN+rVV10. The tetragonal phase's energy over the monoclinic's at 0 K, against the heats of that change in hot HfO2 and ZrO2: 28% too high on 2 values (mark 30%); the change is 98% off. This missed our marks. Whether the dopants with which one lab found a high remanent polarisation (Y, La, Sr, Ba, Nd, Sm and Er) favour polar over monoclinic HfO2, at 6.25%, more than those with a low one (Al, Ga, In, Mg, Co and Ni): 42 of 42 pairs go the right way. This met our marks. The order within either group wasn't tested. Which way HfO2's phases move with more Y, Sr, Ba, Mg or Ce, against experiment: 5 of 6 go the right way. This met our marks. The wrong one is Mg's."], "members": [{"member": "-2%", "r²SCAN+rVV10": 4.9, "r²SCAN": 10.1, "PBEsol": 4.4, "LDA": -14.7, "HSE06": 10.9}, {"member": "0%", "r²SCAN+rVV10": 18.2, "r²SCAN": 21.0, "PBEsol": 18.8, "LDA": 7.1, "HSE06": 23.1}, {"member": "2%", "note": "No value, as the tetragonal phase relaxed to a structure nearer to the monoclinic phase."}], "agreement": {"margin": 2.0, "all methods": {"on_each_member's_sign": {"agree": 1, "disagree": 1}, "on_each_pair's_order": {"agree": 1, "disagree": 0}}, "r²SCAN against r²SCAN+rVV10": {"on_each_member's_sign": {"agree": 2, "disagree": 0}, "on_each_pair's_order": {"agree": 1, "disagree": 0}, "mean_difference": 4.0, "mean_absolute_difference_as_percent_of_the_mean_size": 34.6, "mean_absolute_difference_in_changes_between_members_as_percent_of_their_mean_size": 18.0}, "PBEsol against r²SCAN+rVV10": {"on_each_member's_sign": {"agree": 2, "disagree": 0}, "on_each_pair's_order": {"agree": 1, "disagree": 0}, "mean_difference": 0.05, "mean_absolute_difference_as_percent_of_the_mean_size": 4.8, "mean_absolute_difference_in_changes_between_members_as_percent_of_their_mean_size": 8.3}, "LDA against r²SCAN+rVV10": {"on_each_member's_sign": {"agree": 1, "disagree": 1}, "on_each_pair's_order": {"agree": 1, "disagree": 0}, "mean_difference": -15.4, "mean_absolute_difference_as_percent_of_the_mean_size": 132.9, "mean_absolute_difference_in_changes_between_members_as_percent_of_their_mean_size": 63.9}, "HSE06 against r²SCAN+rVV10": {"on_each_member's_sign": {"agree": 2, "disagree": 0}, "on_each_pair's_order": {"agree": 1, "disagree": 0}, "mean_difference": 5.45, "mean_absolute_difference_as_percent_of_the_mean_size": 47.2, "mean_absolute_difference_in_changes_between_members_as_percent_of_their_mean_size": 8.3}}}, {"quantity": "the best-oriented polar phase's energy over that of the polar phase in the film's named orientation, in meV per formula unit", "methods_and_checks": ["DFT, from structures that the learned potential PET-MAD proposed. Each semilocal functional has its own relaxations, and any other method is a single point on those of r²SCAN+rVV10. A film is a bulk cell, strained from its own composition's stress-free polar phase. This phase takes its lowest orientation on that plane in r²SCAN+rVV10, while the polar one that it's set against isn't turned. The other methods mostly keep that orientation, which needn't be their lowest. The nearest checks against measurements follow, for r²SCAN+rVV10. The tetragonal phase's energy over the monoclinic's at 0 K, against the heats of that change in hot HfO2 and ZrO2: 28% too high on 2 values (mark 30%); the change is 98% off. This missed our marks. Whether the dopants with which one lab found a high remanent polarisation (Y, La, Sr, Ba, Nd, Sm and Er) favour polar over monoclinic HfO2, at 6.25%, more than those with a low one (Al, Ga, In, Mg, Co and Ni): 42 of 42 pairs go the right way. This met our marks. The order within either group wasn't tested. Which way HfO2's phases move with more Y, Sr, Ba, Mg or Ce, against experiment: 5 of 6 go the right way. This met our marks. The wrong one is Mg's."], "members": [{"member": "-2%", "r²SCAN+rVV10": -24.0, "r²SCAN": -22.7, "PBEsol": -22.8, "LDA": -24.7, "HSE06": -22.1}, {"member": "0%", "r²SCAN+rVV10": 0.0, "r²SCAN": 0.0, "PBEsol": 0.0, "LDA": 0.0, "HSE06": 0.0}, {"member": "2%", "r²SCAN+rVV10": -13.5, "r²SCAN": -13.2, "PBEsol": -12.6, "LDA": -12.5, "HSE06": -14.0}], "agreement": {"margin": 2.0, "all methods": {"on_each_member's_sign": {"agree": 2, "disagree": 0, "too_close_to_tell": 1}, "on_each_pair's_order": {"agree": 3, "disagree": 0}}, "r²SCAN against r²SCAN+rVV10": {"on_each_member's_sign": {"agree": 2, "disagree": 0, "too_close_to_tell": 1}, "on_each_pair's_order": {"agree": 3, "disagree": 0}, "mean_difference": 0.533, "mean_absolute_difference_as_percent_of_the_mean_size": 4.3, "mean_absolute_difference_in_changes_between_members_as_percent_of_their_mean_size": 5.4}, "PBEsol against r²SCAN+rVV10": {"on_each_member's_sign": {"agree": 2, "disagree": 0, "too_close_to_tell": 1}, "on_each_pair's_order": {"agree": 3, "disagree": 0}, "mean_difference": 0.7, "mean_absolute_difference_as_percent_of_the_mean_size": 5.6, "mean_absolute_difference_in_changes_between_members_as_percent_of_their_mean_size": 5.0}, "LDA against r²SCAN+rVV10": {"on_each_member's_sign": {"agree": 2, "disagree": 0, "too_close_to_tell": 1}, "on_each_pair's_order": {"agree": 3, "disagree": 0}, "mean_difference": 0.1, "mean_absolute_difference_as_percent_of_the_mean_size": 4.5, "mean_absolute_difference_in_changes_between_members_as_percent_of_their_mean_size": 7.1}, "HSE06 against r²SCAN+rVV10": {"on_each_member's_sign": {"agree": 2, "disagree": 0, "too_close_to_tell": 1}, "on_each_pair's_order": {"agree": 3, "disagree": 0}, "mean_difference": 0.467, "mean_absolute_difference_as_percent_of_the_mean_size": 6.4, "mean_absolute_difference_in_changes_between_members_as_percent_of_their_mean_size": 10.0}}}, {"quantity": "the polar phase's gap, in eV", "methods_and_checks": ["DFT, from structures that the learned potential PET-MAD proposed. Each semilocal functional has its own relaxations, and any other method is a single point on those of r²SCAN+rVV10. A film is a bulk cell, strained from its own composition's stress-free polar phase. The gap counts a defect's level. The nearest checks against measurements follow. The HSE06 gap, against a film of Hf0.5Zr0.5O2: 6% too high on 1 value (mark 10%). This met our marks."], "members": [{"member": "-2%", "r²SCAN+rVV10": 3.92, "r²SCAN": 3.98, "PBEsol": 3.51, "LDA": 3.49, "HSE06": 5.08}, {"member": "0%", "r²SCAN+rVV10": 3.86, "r²SCAN": 3.93, "PBEsol": 3.48, "LDA": 3.44, "HSE06": 5.04}, {"member": "2%", "r²SCAN+rVV10": 3.8, "r²SCAN": 3.89, "PBEsol": 3.44, "LDA": 3.38, "HSE06": 5.0}], "agreement": {"margin": 0.03, "all methods": {"on_each_member's_sign": {"agree": 3, "disagree": 0}, "on_each_pair's_order": {"agree": 2, "disagree": 0, "too_close_to_tell": 1}}, "r²SCAN against r²SCAN+rVV10": {"on_each_member's_sign": {"agree": 3, "disagree": 0}, "on_each_pair's_order": {"agree": 3, "disagree": 0}, "mean_difference": 0.0733, "mean_absolute_difference_as_percent_of_the_mean_size": 1.9, "mean_absolute_difference_in_changes_between_members_as_percent_of_their_mean_size": 25.0}, "PBEsol against r²SCAN+rVV10": {"on_each_member's_sign": {"agree": 3, "disagree": 0}, "on_each_pair's_order": {"agree": 2, "disagree": 0, "too_close_to_tell": 1}, "mean_difference": -0.383, "mean_absolute_difference_as_percent_of_the_mean_size": 9.9, "mean_absolute_difference_in_changes_between_members_as_percent_of_their_mean_size": 41.7}, "LDA against r²SCAN+rVV10": {"on_each_member's_sign": {"agree": 3, "disagree": 0}, "on_each_pair's_order": {"agree": 3, "disagree": 0}, "mean_difference": -0.423, "mean_absolute_difference_as_percent_of_the_mean_size": 11.0, "mean_absolute_difference_in_changes_between_members_as_percent_of_their_mean_size": 8.3}, "HSE06 against r²SCAN+rVV10": {"on_each_member's_sign": {"agree": 3, "disagree": 0}, "on_each_pair's_order": {"agree": 3, "disagree": 0}, "mean_difference": 1.18, "mean_absolute_difference_as_percent_of_the_mean_size": 30.6, "mean_absolute_difference_in_changes_between_members_as_percent_of_their_mean_size": 33.3}}}, {"quantity": "the barrier to uniform reversal by the tetragonal structure, in meV per formula unit", "methods_and_checks": ["DFT, from structures that the learned potential PET-MAD proposed. Each semilocal functional has its own relaxations, and any other method is a single point on those of r²SCAN+rVV10. A film is a bulk cell, strained from its own composition's stress-free polar phase. A barrier is its top over the starting state, so it leaves out the larger climb from any lower structure on the way. Barriers have no measured values. The nearest checks against measurements follow, for r²SCAN+rVV10. The steepest slope of a uniform reversal's energy against its polarisation, on the route where it's least, against the coercive fields along c of (111) HfO2 films with Ce, Y or Zr: 7.7 times as large on 5 values (mark 50%). This missed our marks. Films switch by nuclei and moving walls."], "members": [{"member": "-2%", "r²SCAN+rVV10": 33.5, "r²SCAN": 33.2, "PBEsol": 31.0, "LDA": 25.4, "HSE06": 30.7}, {"member": "0%", "r²SCAN+rVV10": 30.5, "r²SCAN": 29.8, "PBEsol": 30.0, "LDA": 26.9, "HSE06": 29.8}, {"member": "2%", "note": "Its own record lists a doubt. In r²SCAN+rVV10 the band by the tetragonal structure passes through a structure 32 meV per formula unit below both polar states. The barrier that is given counts from the start, and the climb out of that structure is larger. In r²SCAN the band by the tetragonal structure falls into another phase, and has its top between two forms of that, so its top (18.2 meV per formula unit) isn't counted as this route's barrier. In LDA the band by the tetragonal structure falls into another phase, and has its top between two forms of that, so its top (25.8 meV per formula unit) isn't counted as this route's barrier. In PBEsol the band by the tetragonal structure turns sharply at its highest image, which thus wasn't climbing when the band ended. So that barrier is only that image's height, and may be no saddle's.", "r²SCAN+rVV10": 28.5, "PBEsol": 29.4, "HSE06": 30.4}], "agreement": {"margin": 2.0, "all methods": {"on_each_member's_sign": {"agree": 3, "disagree": 0}, "on_each_pair's_order": {"agree": 0, "disagree": 0, "too_close_to_tell": 3}}, "PBEsol against r²SCAN+rVV10": {"on_each_member's_sign": {"agree": 3, "disagree": 0}, "on_each_pair's_order": {"agree": 0, "disagree": 0, "too_close_to_tell": 3}, "mean_difference": -0.7, "mean_absolute_difference_as_percent_of_the_mean_size": 4.2, "mean_absolute_difference_in_changes_between_members_as_percent_of_their_mean_size": 68.0}, "HSE06 against r²SCAN+rVV10": {"on_each_member's_sign": {"agree": 3, "disagree": 0}, "on_each_pair's_order": {"agree": 0, "disagree": 0, "too_close_to_tell": 3}, "mean_difference": -0.533, "mean_absolute_difference_as_percent_of_the_mean_size": 5.8, "mean_absolute_difference_in_changes_between_members_as_percent_of_their_mean_size": 94.0}, "r²SCAN against r²SCAN+rVV10": {"on_each_member's_sign": {"agree": 2, "disagree": 0}, "on_each_pair's_order": {"agree": 1, "disagree": 0}, "mean_difference": -0.5, "mean_absolute_difference_as_percent_of_the_mean_size": 1.6, "mean_absolute_difference_in_changes_between_members_as_percent_of_their_mean_size": 13.3}, "LDA against r²SCAN+rVV10": {"on_each_member's_sign": {"agree": 2, "disagree": 0}, "on_each_pair's_order": {"agree": 0, "disagree": 0, "too_close_to_tell": 1}, "mean_difference": -5.85, "mean_absolute_difference_as_percent_of_the_mean_size": 18.3, "mean_absolute_difference_in_changes_between_members_as_percent_of_their_mean_size": 150.0}}}, {"quantity": "the barrier to uniform reversal across the cation planes, in meV per formula unit", "methods_and_checks": ["DFT, from structures that the learned potential PET-MAD proposed. Each semilocal functional has its own relaxations, and any other method is a single point on those of r²SCAN+rVV10. A film is a bulk cell, strained from its own composition's stress-free polar phase. A barrier is its top over the starting state, so it leaves out the larger climb from any lower structure on the way. Barriers have no measured values. The nearest checks against measurements follow, for r²SCAN+rVV10. The steepest slope of a uniform reversal's energy against its polarisation, on the route where it's least, against the coercive fields along c of (111) HfO2 films with Ce, Y or Zr: 7.7 times as large on 5 values (mark 50%). This missed our marks. Films switch by nuclei and moving walls."], "members": [{"member": "-2%", "note": "Its own record lists a doubt. In LDA the band across the cation planes settled on another way than in r²SCAN+rVV10, so its top (109.0 meV per formula unit) isn't counted as this route's barrier.", "r²SCAN+rVV10": 115.0, "r²SCAN": 122.5, "PBEsol": 110.3, "HSE06": 140.5}, {"member": "0%", "r²SCAN+rVV10": 124.9, "r²SCAN": 137.0, "PBEsol": 129.1, "LDA": 125.8, "HSE06": 156.6}, {"member": "2%", "r²SCAN+rVV10": 133.8, "r²SCAN": 152.0, "PBEsol": 136.1, "LDA": 123.7, "HSE06": 173.5}], "agreement": {"margin": 2.0, "all methods": {"on_each_member's_sign": {"agree": 3, "disagree": 0}, "on_each_pair's_order": {"agree": 2, "disagree": 1}}, "r²SCAN against r²SCAN+rVV10": {"on_each_member's_sign": {"agree": 3, "disagree": 0}, "on_each_pair's_order": {"agree": 3, "disagree": 0}, "mean_difference": 12.6, "mean_absolute_difference_as_percent_of_the_mean_size": 10.1, "mean_absolute_difference_in_changes_between_members_as_percent_of_their_mean_size": 56.9}, "PBEsol against r²SCAN+rVV10": {"on_each_member's_sign": {"agree": 3, "disagree": 0}, "on_each_pair's_order": {"agree": 3, "disagree": 0}, "mean_difference": 0.6, "mean_absolute_difference_as_percent_of_the_mean_size": 3.0, "mean_absolute_difference_in_changes_between_members_as_percent_of_their_mean_size": 47.3}, "HSE06 against r²SCAN+rVV10": {"on_each_member's_sign": {"agree": 3, "disagree": 0}, "on_each_pair's_order": {"agree": 3, "disagree": 0}, "mean_difference": 32.3, "mean_absolute_difference_as_percent_of_the_mean_size": 25.9, "mean_absolute_difference_in_changes_between_members_as_percent_of_their_mean_size": 75.5}, "LDA against r²SCAN+rVV10": {"on_each_member's_sign": {"agree": 2, "disagree": 0}, "on_each_pair's_order": {"agree": 0, "disagree": 1}, "mean_difference": -4.6, "mean_absolute_difference_as_percent_of_the_mean_size": 4.3, "mean_absolute_difference_in_changes_between_members_as_percent_of_their_mean_size": 123.6}}}, {"quantity": "the barrier on the lowest free path found, in meV per formula unit", "methods_and_checks": ["DFT, from structures that the learned potential PET-MAD proposed. Each semilocal functional has its own relaxations, and any other method is a single point on those of r²SCAN+rVV10. A film is a bulk cell, strained from its own composition's stress-free polar phase. A barrier is its top over the starting state, so it leaves out the larger climb from any lower structure on the way. On a free path the rows of atoms needn't reverse in step, so its barrier depends on the cell's size. The main method is r²SCAN+rVV10. The other methods have only the saddle that is highest in the main one. Barriers have no measured values. The nearest checks against measurements follow, for r²SCAN+rVV10. The steepest slope of a uniform reversal's energy against its polarisation, on the route where it's least, against the coercive fields along c of (111) HfO2 films with Ce, Y or Zr: 7.7 times as large on 5 values (mark 50%). This missed our marks. Films switch by nuclei and moving walls."], "members": [{"member": "-2%", "note": "Its own record lists a doubt. In PET-MAD the free path passes through a structure 36 meV per formula unit below both polar states. The barrier that is given counts from the start, and the climb out of that structure is larger.", "r²SCAN+rVV10": 25.4, "r²SCAN": 26.2, "PBEsol": 24.9, "LDA": 26.9, "HSE06": 29.9}, {"member": "0%", "r²SCAN+rVV10": 26.8, "r²SCAN": 26.7, "PBEsol": 26.4, "LDA": 22.0, "HSE06": 26.5}, {"member": "2%", "note": "Its own record lists a doubt. In PET-MAD the free path passes through a structure 60 meV per formula unit below both polar states. The barrier that is given counts from the start, and the climb out of that structure is larger. The structure found as the free path's top lies no higher than an end of its path in HSE06 (4.9 meV per formula unit), so it's no top there, and isn't given as a barrier.", "r²SCAN+rVV10": 12.9, "r²SCAN": 9.1, "PBEsol": 10.7, "LDA": 15.8}], "agreement": {"margin": 2.0, "all methods": {"on_each_member's_sign": {"agree": 3, "disagree": 0}, "on_each_pair's_order": {"agree": 2, "disagree": 0, "too_close_to_tell": 1}}, "r²SCAN against r²SCAN+rVV10": {"on_each_member's_sign": {"agree": 3, "disagree": 0}, "on_each_pair's_order": {"agree": 2, "disagree": 0, "too_close_to_tell": 1}, "mean_difference": -1.03, "mean_absolute_difference_as_percent_of_the_mean_size": 7.2, "mean_absolute_difference_in_changes_between_members_as_percent_of_their_mean_size": 33.1}, "PBEsol against r²SCAN+rVV10": {"on_each_member's_sign": {"agree": 3, "disagree": 0}, "on_each_pair's_order": {"agree": 2, "disagree": 0, "too_close_to_tell": 1}, "mean_difference": -1.03, "mean_absolute_difference_as_percent_of_the_mean_size": 4.8, "mean_absolute_difference_in_changes_between_members_as_percent_of_their_mean_size": 12.9}, "LDA against r²SCAN+rVV10": {"on_each_member's_sign": {"agree": 3, "disagree": 0}, "on_each_pair's_order": {"agree": 2, "disagree": 0, "too_close_to_tell": 1}, "mean_difference": -0.133, "mean_absolute_difference_as_percent_of_the_mean_size": 14.1, "mean_absolute_difference_in_changes_between_members_as_percent_of_their_mean_size": 55.4}, "HSE06 against r²SCAN+rVV10": {"on_each_member's_sign": {"agree": 2, "disagree": 0}, "on_each_pair's_order": {"agree": 0, "disagree": 0, "too_close_to_tell": 1}, "mean_difference": 2.1, "mean_absolute_difference_as_percent_of_the_mean_size": 9.2, "mean_absolute_difference_in_changes_between_members_as_percent_of_their_mean_size": null}}}, {"quantity": "the polarisation that reverses by the tetragonal structure, in μC/cm²", "methods_and_checks": ["DFT, from structures that the learned potential PET-MAD proposed. Each semilocal functional has its own relaxations, and any other method is a single point on those of r²SCAN+rVV10. A film is a bulk cell, strained from its own composition's stress-free polar phase. The nearest checks against measurements follow, for r²SCAN+rVV10. The polarisation by the tetragonal route, against spontaneous ones inferred from Y-doped HfO2 films: 12% off on 3 values (mark 20%). This met our marks. That polarisation, against √3 times the remanent one of (111) HfO2 films with Ce, Y or Zr: 2.1 times as large on 5 values (mark 20%); the changes are 46% off; 2 of 2 go the right way. This missed our marks. A remanent value counts only the part of a film that is polar and switches."], "members": [{"member": "-2%", "r²SCAN+rVV10": 55.8, "r²SCAN": 54.3, "PBEsol": 56.1, "LDA": 56.7}, {"member": "0%", "r²SCAN+rVV10": 49.1, "r²SCAN": 47.1, "PBEsol": 49.8, "LDA": 51.5}, {"member": "2%", "r²SCAN+rVV10": 41.2, "r²SCAN": 38.2, "PBEsol": 42.2, "LDA": 45.7}], "agreement": {"margin": 0.3, "all methods": {"on_each_member's_sign": {"agree": 3, "disagree": 0}, "on_each_pair's_order": {"agree": 3, "disagree": 0}}, "r²SCAN against r²SCAN+rVV10": {"on_each_member's_sign": {"agree": 3, "disagree": 0}, "on_each_pair's_order": {"agree": 3, "disagree": 0}, "mean_difference": -2.17, "mean_absolute_difference_as_percent_of_the_mean_size": 4.4, "mean_absolute_difference_in_changes_between_members_as_percent_of_their_mean_size": 10.3}, "PBEsol against r²SCAN+rVV10": {"on_each_member's_sign": {"agree": 3, "disagree": 0}, "on_each_pair's_order": {"agree": 3, "disagree": 0}, "mean_difference": 0.667, "mean_absolute_difference_as_percent_of_the_mean_size": 1.4, "mean_absolute_difference_in_changes_between_members_as_percent_of_their_mean_size": 4.8}, "LDA against r²SCAN+rVV10": {"on_each_member's_sign": {"agree": 3, "disagree": 0}, "on_each_pair's_order": {"agree": 3, "disagree": 0}, "mean_difference": 2.6, "mean_absolute_difference_as_percent_of_the_mean_size": 5.3, "mean_absolute_difference_in_changes_between_members_as_percent_of_their_mean_size": 24.7}}}, {"quantity": "the polarisation that reverses across the cation planes, in μC/cm²", "methods_and_checks": ["DFT, from structures that the learned potential PET-MAD proposed. Each semilocal functional has its own relaxations, and any other method is a single point on those of r²SCAN+rVV10. A film is a bulk cell, strained from its own composition's stress-free polar phase. The nearest checks against measurements follow, for r²SCAN+rVV10. The polarisation by the tetragonal route, against spontaneous ones inferred from Y-doped HfO2 films: 12% off on 3 values (mark 20%). This met our marks. That polarisation, against √3 times the remanent one of (111) HfO2 films with Ce, Y or Zr: 2.1 times as large on 5 values (mark 20%); the changes are 46% off; 2 of 2 go the right way. This missed our marks. A remanent value counts only the part of a film that is polar and switches."], "members": [{"member": "-2%", "r²SCAN+rVV10": 63.6, "r²SCAN": 64.6, "PBEsol": 63.9, "LDA": 65.1}, {"member": "0%", "r²SCAN+rVV10": 65.9, "r²SCAN": 67.4, "PBEsol": 65.8, "LDA": 65.9}, {"member": "2%", "r²SCAN+rVV10": 69.5, "r²SCAN": 71.8, "PBEsol": 69.1, "LDA": 67.4}], "agreement": {"margin": 0.3, "all methods": {"on_each_member's_sign": {"agree": 3, "disagree": 0}, "on_each_pair's_order": {"agree": 3, "disagree": 0}}, "r²SCAN against r²SCAN+rVV10": {"on_each_member's_sign": {"agree": 3, "disagree": 0}, "on_each_pair's_order": {"agree": 3, "disagree": 0}, "mean_difference": 1.6, "mean_absolute_difference_as_percent_of_the_mean_size": 2.4, "mean_absolute_difference_in_changes_between_members_as_percent_of_their_mean_size": 22.0}, "PBEsol against r²SCAN+rVV10": {"on_each_member's_sign": {"agree": 3, "disagree": 0}, "on_each_pair's_order": {"agree": 3, "disagree": 0}, "mean_difference": -0.0667, "mean_absolute_difference_as_percent_of_the_mean_size": 0.4, "mean_absolute_difference_in_changes_between_members_as_percent_of_their_mean_size": 11.9}, "LDA against r²SCAN+rVV10": {"on_each_member's_sign": {"agree": 3, "disagree": 0}, "on_each_pair's_order": {"agree": 3, "disagree": 0}, "mean_difference": -0.2, "mean_absolute_difference_as_percent_of_the_mean_size": 1.8, "mean_absolute_difference_in_changes_between_members_as_percent_of_their_mean_size": 61.0}}}]}